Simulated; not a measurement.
{"formula": "Pd6In2B", "space_group": "P4/mmm", "property": "Bader charges", "method": {"name": "r²SCAN, with Bader's analysis of the density", "program": "our DFT code", "known_error": "In our tests on over 100 crystals, our DFT code's and VASP's mean charges of an element differed by 0.01 e in the median, and by about 0.3 e at most, in perchlorates, where our DFT code's match a calculation with all the electrons."}, "notes": ["Sites are numbered by element in the order of the structure's list, and are given only where an element's atoms differ by 0.05 e or more.", "A Bader charge is not an oxidation state: in a salt it's usually smaller, and in an alloy it also counts how the atoms share the space.", "Our own script averages the atoms' charges, and gives any maximum of the density on a bond between two like atoms of a non-metal or metalloid to those atoms.", "Electrons between the atoms, as in an electride, count as an atom's unless the density has a maximum there."], "values": {"mean_charges_e": {"Pd": -0.3, "In": 0.79, "B": 0.24}, "charges_of_unlike_sites_e": {"Pd1": -0.36, "Pd2": -0.27, "Pd3": -0.28}, "mean_basin_volumes_Å3": {"Pd": 16.7, "In": 15.8, "B": 6.0}}, "structure": {"cell": {"a": 4.198, "c": 7.809}, "sites": [["Pd", "2e", 0, 0.5, 0.5], ["Pd", "2f", 0, 0.5, 0], ["Pd", "2g", 0, 0, 0.2593], ["In", "2h", 0.5, 0.5, 0.2633], ["B", "1a", 0, 0, 0]], "relaxed_in": "r²SCAN", "starting_structure": "a calculated one, made by putting other elements into a structure from the Materials Project or the Crystallography Open Database and relaxing it with the learned potential PET-OMat"}, "ground_state": {"method": "r²SCAN", "program": "our DFT code", "energy_above_hull_meV_per_atom": 61, "magnetic_order": "none"}, "notes_on_the_results": {"notes": ["The remaining notes are on the crystal's structure and ground state.", "The crystal lies 61 meV per atom above another structure of this formula, one from Alexandria in space group Fm-3m."]}, "run_times": {"this_property": ["Our DFT code, r²SCAN single point with Bader charges (9 atoms, 648 k-points): 31 s on 4 vCPUs (AMD EPYC)."]}}